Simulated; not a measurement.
{"formula": "KSrVCl6", "space_group": "P-31c", "property": "band gap", "method": {"name": "HSE06, without phonons or spin–orbit coupling", "program": "dft", "known_error": "In our tests on 44 magnetic insulators of 3d metals, HSE06 missed the measured gap, mostly an edge of absorption, by 0.7 eV on average, and was usually too wide."}, "notes": ["The least direct gap is taken within one spin.", "Excitations within a partly filled d shell can absorb light far below this gap.", "The remaining notes are on the crystal's structure and ground state.", "r²SCAN+U+rVV10 can choose the wrong magnetic order, or give one to a crystal that really has none."], "caution": "The crystal's structure or ground state is in some doubt; see the notes after the results.", "structure": {"cell": {"a": 7.02, "c": 12.213}, "sites": [["K", "2b", 0, 0, 0], ["Sr", "2c", "1/3", "2/3", 0.25], ["V", "2d", "2/3", "1/3", 0.25], ["Cl", "12i", 0.0515, 0.3911, 0.636]], "relaxed_in": "r²SCAN+U+rVV10 (U = 1 eV on V)", "starting_structure": "a calculated one from the Alexandria database"}, "values": {"band_gap_eV": 3.07, "gap_type": "indirect", "valence_top_at": "M", "conduction_bottom_at": "Γ", "least_direct_gap_eV": 3.14, "least_direct_gap_at": "Γ", "sizes_of_the_largest_moments_within_atomic_spheres_μB": {"V": 1.76}}, "ground_state": {"method": "r²SCAN+U+rVV10", "program": "dft", "energy_above_hull_meV_per_atom": 49, "band_gap_eV": 1.6, "magnetic_order": "ferromagnetic", "kind_of_order_is_decided_in_this_method": false}, "notes_on_the_results": {"notes": ["Both edges belong to the majority spin.", "The remaining notes are on the crystal's structure and ground state.", "The magnetic order is undecided, since the lowest states are too close to rank with confidence. The spins lie 7.0 Å or more apart and hardly couple, so they would be paramagnetic at all but the lowest temperatures.", "The gap depends on the order: in r²SCAN+U+rVV10 and on the same k-points, another state, with opposed spins and no net moment, has a gap that is 0.09 eV wider."]}, "run_times": {"this_property": ["HSE06 single point with band energies (18 atoms, 18 k-points, bands at 2 k-points, spin-polarised): 62 s on 16 vCPUs (Intel Xeon)."]}}